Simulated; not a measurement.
{"formula": "LuOsB4", "space_group": "Pbam", "property": "plasma frequency and Fermi velocity", "method": {"name": "r²SCAN", "program": "The DFT code and BoltzTraP2 26.3.1", "known_error": "In our tests on 28 metals, its plasma frequencies missed the measured ones by 13% in the median and were mostly too high, most of all in the magnets Fe and FeSn, at 1.7 and 2.6 times the measured."}, "notes": ["BoltzTraP2 interpolated the bands from 402 irreducible k-points. The sums over the Fermi surface are at 300 K, without spin–orbit coupling. The plasma frequency is Drude's, unscreened. All electrons are taken to have one mean free path λ, which isn't calculated. Correlations that make electrons heavier are left out."], "structure": {"cell": {"a": 5.901, "b": 11.411, "c": 3.523}, "sites": [["Lu", "4g", 0.129, 0.15, 0], ["Os", "4g", 0.1423, 0.406, 0], ["B", "4h", 0.0238, 0.6925, 0.5], ["B", "4h", 0.1133, 0.5476, 0.5], ["B", "4h", 0.135, 0.9705, 0.5], ["B", "4h", 0.2079, 0.8138, 0.5]], "relaxed_in": "r²SCAN", "starting_structure": "a calculated one from the Materials Project"}, "values": {"plasma_frequency_eV": 3.03, "rms_fermi_velocity_1e5_m_per_s": 4.96, "resistivity_times_mean_free_path_1e-16_ohm_m2": 28.5, "lowest_plasma_frequency_eV": 2.76, "highest_plasma_frequency_eV": 3.19, "resistivity_times_mean_free_path_along_best_axis_1e-16_ohm_m2": 25.3, "resistivity_times_mean_free_path_along_worst_axis_1e-16_ohm_m2": 33.3}, "ground_state": {"method": "r²SCAN", "program": "dft", "energy_above_hull_meV_per_atom": 4, "magnetic_order": "none"}, "notes_on_the_results": {"notes": ["The plasma frequency is 3.19 eV along b, 3.12 along a and 2.76 along c, with a root mean square of 3.03. On their own k-mesh, these sums have 0.14 states per eV and atom at the Fermi level.", "The resistivity times λ is 25.3 × 10⁻¹⁶ Ω m² along a, 28.0 along b and 33.3 along c, with a harmonic mean of 28.5."]}, "run_times": {"this_property": ["r²SCAN single point with band energies, 5 runs (24 atoms, 210 k-points): from 15 s (bands at 66 k-points) to 32 s (bands at 320 k-points) on 16 vCPUs (AMD EPYC), summing to 2.1 min.", "BoltzTraP2, band interpolation and Boltzmann transport, 3 runs (24 atoms, 7 bands): from 3 s (66 irreducible k-points) to 4 s (402 irreducible k-points) on 4 vCPUs (Intel Xeon), summing to 10 s.", "Together these used 34 vCPU-minutes."]}}